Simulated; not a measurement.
{"formula": "KAlTi2O6", "space_group": "C2/c", "property": "refractive index and optical absorption", "method": {"name": "r²SCAN by independent particles, moved to HSE06's gap, without excitons, local fields, phonons or spin–orbit coupling", "program": "dft", "known_error": "In our tests on 54 crystals with direct gaps over 1.2 eV, it missed the refractive index measured below the gap by 3% on average, while Abbe numbers were about a quarter too high, and absorption near the edge was often only half the measured."}, "notes": ["The onsets share the error of HSE06's gap. In our tests on 35 oxides of early transition metals to which it gave over 4 eV, HSE06's gap was always wider than the measured one, mostly an edge of absorption, by 1.0 eV on average.", "Coordinates of k are in the reciprocal axes of the conventional cell.", "The remaining notes are on the crystal's structure and ground state.", "In a wide-gap oxide of Ti, V, Nb, Ta, Mo or W, the gap in r²SCAN is typically 0 to 15% below the measured edge of absorption, by our tests."], "structure": {"cell": {"a": 9.126, "b": 11.439, "c": 6.131, "beta": 112.49}, "sites": [["K", "4e", 0, 0.1039, 0.25], ["Al", "4e", 0, 0.799, 0.25], ["Ti", "8f", 0.144, 0.4191, 0.1545], ["O", "8f", 0.0734, 0.282, 0.0116], ["O", "8f", 0.122, 0.4602, 0.4444], ["O", "8f", 0.1442, 0.1042, 0.7274]], "relaxed_in": "r²SCAN", "starting_structure": "a calculated one from the Alexandria database"}, "values": {"refractive_index_at_long_wavelengths": 1.81, "electronic_permittivity": 3.28, "refractive_index_at_589_nm": 1.85, "refractive_index_at_589_nm_by_polarisation": {"at 33° from c": 1.81, "along b": 1.86, "at 55° from a": 1.88}, "birefringence_at_long_wavelengths": 0.058, "birefringence_at_589_nm": 0.064, "abbe_number": 30, "onset_of_direct_absorption_at_1_per_μm_eV": 5.06, "onset_above_band_gap_eV": 0.03, "onset_of_direct_absorption_at_10_per_μm_eV": 5.36, "direct_absorption_at_589_nm_per_μm": 0, "efficiency_of_an_ideal_solar_cell_0.5_μm_thick_by_direct_absorption_percent": 0.0}, "ground_state": {"method": "r²SCAN", "program": "dft", "energy_above_hull_meV_per_atom": 57, "magnetic_order": "none"}, "notes_on_the_results": {"notes": ["Every transition is moved up by 1.19 eV, which makes the least direct gap 5.06 eV, as in HSE06. The band gap in HSE06 is 5.03 eV, and without phonons nothing is absorbed between the two.", "The transition across r²SCAN's least direct gap, at a point near k = (0.02, 0.93, −0.14), is weak: its Kane energy 2|p|²/m is 0.25 eV, as a mean over polarisations. The first transition at that point whose mean Kane energy is 1 eV or more lies 1.02 eV higher.", "Some polarisation reaches 1 per μm at 5.06 eV, and at 5.23 eV all of them do, a spread of 0.18 eV. The first polarisation lies along b and the last along a, 90° apart.", "Up to 12 eV, the mean ε₂, smoothed by 0.1 eV, has peaks of 3.9 at 6.2 eV and 4.5 at 9.4 eV."]}, "run_times": {"this_property": ["HSE06 single point with band energies (20 atoms, 3×3×3 k-mesh, bands at 9 k-points): 23 s on 16 vCPUs (Intel Xeon).", "r²SCAN single point with independent-particle optics (20 atoms, 60 k-points, 30-point k-mesh for the optics, 155 bands, k·p interpolation between the k-points): 1.9 min on 4 vCPUs (Intel Xeon).", "r²SCAN single point with independent-particle optics (20 atoms, 60 k-points, 1 k-point for the optics, 56 empty bands): 33 s on 4 vCPUs (Intel Xeon).", "Together these used 16 vCPU-minutes."]}}